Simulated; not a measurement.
{"formula": "CaCrO4", "space_group": "I4_1/a", "property": "effective masses", "method": {"name": "r²SCAN without spin–orbit coupling or phonons, as the bare bands' conductivity masses, averaged over each edge's carriers at 300 K", "program": "The DFT code and BoltzTraP2 26.3.1", "known_error": "We have no test on bands as narrow as its holes', whose masses depend strongly on the functional, and whose real carriers often hop as small polarons, while in our tests the electrons' masses of 12 semiconductors were 8% off HSE06's."}, "notes": ["A carrier's mass is the harmonic mean over directions.", "The distance to the next band is the least at one k-point, among the states within 0.1 eV of the edge.", "Coordinates of k are in the reciprocal axes of the conventional cell.", "The remaining notes are on the crystal's structure and ground state.", "The gap in r²SCAN is typically 20 to 30% too narrow, by our tests."], "values": {"electron_mass_mₑ": 2.6, "electron_masses_by_direction_mₑ": {"in the ab plane": 2.1, "along c": 4.5}, "electron_density_of_states_mass_mₑ": 2.6, "effective_density_of_conduction_states_at_300_K_per_cm3": 1e+20, "conduction_bottom_at": "Γ", "distance_to_the_next_conduction_band_eV": 0.17, "hole_mass_mₑ": 4.4, "hole_masses_by_direction_mₑ": {"in the ab plane": 3.8, "along c": 6.1}, "hole_density_of_states_mass_mₑ": 9.5, "effective_density_of_valence_states_at_300_K_per_cm3": 7.3e+20, "valence_top_at": "near k = (0.17, 0.11, 0)", "distance_to_the_next_valence_band_eV": 0.0}, "structure": {"origin_choice": 2, "cell": {"a": 5.034, "c": 11.662}, "sites": [["Ca", "4a", 0, 0.25, 0.125], ["Cr", "4b", 0, 0.25, 0.625], ["O", "16f", 0.1232, 0.0064, 0.7025]], "relaxed_in": "r²SCAN", "starting_structure": "a calculated one from the Open Quantum Materials Database"}, "ground_state": {"method": "r²SCAN", "program": "dft", "energy_above_hull_meV_per_atom": 27, "magnetic_order": "none"}, "notes_on_the_results": {"notes": ["The remaining notes are on the crystal's structure and ground state.", "The crystal lies 27 meV per atom above another structure of this formula, a measured one (COD 1010939) in space group I4_1/amd."]}, "run_times": {"this_property": ["r²SCAN single point with band energies, 2 runs (12 atoms, 75 k-points): 6 s (bands at 1 k-point) and 10 s (bands at 67 k-points) on 4 vCPUs (AMD EPYC).", "r²SCAN single point with band energies, 4 runs (12 atoms, 75 k-points): from 9 s (bands at 259 k-points) to 12 s (bands at 279 k-points) on 16 vCPUs (AMD EPYC), summing to 42 s.", "BoltzTraP2, band interpolation and Boltzmann transport (12 atoms, 8 bands, 573 irreducible k-points): 9 s on 4 vCPUs (AMD EPYC).", "Together these used 13 vCPU-minutes."]}}